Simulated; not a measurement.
{"film": "amorphous In–Ga–Zn oxide (In:Ga:Zn = 1:1:4)", "defect": "an oxygen vacancy", "method": "Plane-wave PAW DFT in VASP 6.6.1, with the potentials In_d, Ga_d_GW, Zn, O and H, at 450 eV, in a periodic amorphous cell of about 72 metal atoms, made self-consistent at the one k-point (¼, ¼, ¼). Each run begins with a rough one in PBEsol, which in a charged cell gives a BRMIX warning, as it starts from neutral atoms. Every run is a single point at a structure that r²SCAN relaxed in our DFT code, in a cell that a learned potential had quenched. A defect's structure is a minimum from a search about one site. It needn't be the lowest there, nor its charge the stable one. The cell has one defect for about 100 O, and a uniform background cancels any charge. Its O are matched to the perfect film's by the least movement, which also names any vacant site, and a distance from the defect is from the nearest of that site and its H. r²SCAN and LAK are meta-GGAs, and HSE06 is a screened hybrid. A hyperfine coupling, as ESR or ENDOR sees it, is between the cell's one unpaired electron and a nucleus, with the atoms at rest, scalar relativity and no spin–orbit coupling. It has an isotropic (Fermi contact) part and a dipolar one, and its principal values include both. The core's polarisation is included for O, and left out for the metals. The nuclear g-factors are 5.586 for ¹H, −0.758 for ¹⁷O, 1.231 for ¹¹⁵In, 1.344 for ⁶⁹Ga and 0.350 for ⁶⁷Zn, from PySCF's table. An atom's spin is that within its own sphere, so the atoms' spins add up to less than one, and H's small sphere holds only about 37% of a neutral H atom's. The spread is the share of the atoms over which the spin lies, by the participation ratio of their spins' sizes. The pattern's standard deviation is that in field of all the ESR lines together, resolved splittings included, from the couplings of all the cell's In, Ga and H, taken as those isotopes, over all directions, at a g of 2 and in a much greater field. It isn't one line's width, and where one nucleus gives most of it, ESR may see separate lines. In, Ga and Zn count as bonded to O within 2.65, 2.35 and 2.5 Å, and to H within 2.45, 2.2 and 2.25, and H to O within 1.3.", "film's_making": "The film is modelled by 6 cubic, periodic and stoichiometric cells of 156 atoms, with no surface and no hydrogen of their own. A learned potential cooled each from a melt, at 10 K/ps from 1,900 to 700 K, at no pressure. 2 more of this film's cells were dropped for beginning to crystallise. r²SCAN relaxed the cells to zero pressure, though a cube keeps a shear stress of about 1 GPa, and aged them: it put a vacancy (neutral, and +2) or a proton at each O, or a hydride beside each metal atom, relaxed, undid that and relaxed again, and kept any form that was over 0.04 eV lower with no O–O or metal–metal bond. A wider search can still find lower ones. A sputtered or ALD film isn't made so, and its structure may differ.", "known_errors": "Such a form is almost never the stable one, and many sites have none. Of about 2,100, 99% lay over the mean of the two neighbouring charges in HSE06, and a neutral H atom by 1.7 to 3.2 eV. In eight small radicals in r²SCAN, each element's largest principal values were on average within 3% of those of PySCF with all electrons. In another, whose spin lies in a p orbital of O, r²SCAN's isotropic part there was 50% too large, and HSE06's 4%. At a Zn with spin in its d shell, the core's term that is left out can exceed the isotropic coupling. In six defects' cells in r²SCAN, four k-points moved the largest isotropic coupling by at most 3%, though in three the gap closed, so a larger cell, which wasn't tried, might not hold the electron so. LAK's and HSE06's values are at r²SCAN's structure, and would differ at their own. No second code has repeated a film.", "lab_check": "Against the largest principal values at ten nuclei, of interstitial Zn in ZnSe, H in CaF₂, muonium in MgO and the radicals ZnH, GaO and InO, HSE06's median miss was 5%, with eight within 30%, which passes our bars of 15% and three quarters. r²SCAN's was 5%, and LAK's 6%. But the only Ga and In among them, in GaO and InO, were 46 and 68% too small in HSE06, 30 and 44% in r²SCAN, and 10 and 12% in LAK. We found no measured coupling of a vacancy, or in a film.", "series": "Hyperfine couplings: oxygen vacancies in amorphous In–Ga–Zn oxide (In:Ga:Zn = 1:1:4)", "cell": {"name": "cell 4, site 133", "atoms_with_no_defect": "In12 Ga12 Zn48 O84", "side_Å": 12.52, "film's_density_g/cm³": 5.7}, "charge": "+1", "metals_about_the_vacant_site_in_the_perfect_film": "Zn4", "atoms_within_4_Å_of_the_defect_or_described_below,_by_their_numbers_in_this_cell,_xyz_in_Å": "the vacant site: 0.00 0.00 0.00; Zn 56: 0.36 -1.39 1.20; Zn 63: -0.31 1.46 1.15; O 106: 2.18 -1.29 0.51; Zn 48: -2.27 -1.48 -0.28; Zn 33: 2.61 0.10 -0.80; O 104: -0.87 -2.69 0.43; O 110: 0.33 -1.79 -2.38; O 138: 0.84 2.99 0.91; O 133: -2.16 2.26 1.03; O 134: 1.05 -1.02 2.96; O 108: -2.78 -0.50 -1.80; Zn 49: 0.46 -3.21 -1.00; Zn 64: -1.27 -0.81 -3.04; O 99: 2.53 1.96 -1.21; O 124: -2.98 -0.84 1.48; Zn 67: 0.96 3.25 -1.03; O 83: -0.46 1.64 3.12; In 3: 3.12 -0.23 2.12; O 152: -2.41 2.55 -1.83; Ga 13: 0.01 0.13 3.97; In 0: -1.62 -4.40 1.67; In 11: -2.15 2.85 3.08", "about_this_form": ["A wider search in r²SCAN has since found a lower form at this site and charge.", "In r²SCAN this form's highest filled level lies over the conduction edge or within 0.6 eV of it, so in a larger cell the band may take its electrons."], "electrons": "one more than O²⁻, OH⁻, H⁻ and H₂ need", "spin's_spread": {"r²SCAN": 0.059, "LAK": 0.056, "HSE06": 0.048}, "atom_with_the_most_spin_in_its_sphere": {"r²SCAN": "Zn 63", "LAK": "Zn 63", "HSE06": "Zn 63"}, "nuclei,_which_are_any_H_and_the_atoms_with_the_most_spin_or_contact_density": [{"nucleus": "⁶⁷Zn of atom 63", "neighbours": "O at 1.93, 1.98 and 2.02 Å; nearest metal Zn at 2.93 Å", "from_the_defect_Å": 1.89, "in_the_perfect_film": "O at 1.89, 1.94, 2.01 and 2.03 Å; nearest metal In at 3.02 Å", "moved_from_there_Å": 0.18, "spin_in_s,_p_and_d": {"r²SCAN": "0.084 0.065 -0.006", "LAK": "0.090 0.069 -0.008", "HSE06": "0.087 0.065 -0.004"}, "isotropic_coupling_MHz": {"r²SCAN": 383, "LAK": 393, "HSE06": 386}, "principal_values_MHz": {"r²SCAN": [372, 373, 403], "LAK": [382, 383, 416], "HSE06": [375, 376, 408]}}, {"nucleus": "⁶⁷Zn of atom 56", "neighbours": "O at 1.93, 1.95 and 1.95 Å; nearest metal Zn at 2.85 Å", "from_the_defect_Å": 1.87, "in_the_perfect_film": "O at 1.92, 1.96, 1.96 and 2.08 Å; nearest metal Zn at 2.76 Å", "moved_from_there_Å": 0.26, "spin_in_s,_p_and_d": {"r²SCAN": "0.024 0.032 0.017", "LAK": "0.022 0.032 0.017", "HSE06": "0.028 0.034 0.015"}, "isotropic_coupling_MHz": {"r²SCAN": 109, "LAK": 97, "HSE06": 121}, "principal_values_MHz": {"r²SCAN": [99, 104, 124], "LAK": [87, 92, 113], "HSE06": [111, 115, 136]}}, {"nucleus": "¹⁷O of atom 134", "neighbours_(and_how_many_O_each_metal_has)": "Ga at 1.85 Å (4 O), Zn at 1.93 Å (3 O), Zn at 2.23 Å (4 O), In at 2.37 Å (5 O)", "from_the_defect_Å": 3.3, "in_the_perfect_film": "Ga at 1.82 Å (4 O), Zn at 1.92 Å (4 O), Zn at 2.23 Å (4 O), In at 2.53 Å (5 O)", "moved_from_there_Å": 0.08, "spin_in_s,_p_and_d": {"r²SCAN": "0.004 0.040 0.000", "LAK": "0.004 0.042 0.000", "HSE06": "0.004 0.038 0.000"}, "isotropic_coupling_MHz": {"r²SCAN": -31.5, "LAK": -32.4, "HSE06": -34.0}, "principal_values_MHz": {"r²SCAN": [-23.4, -23.5, -47.7], "LAK": [-24.3, -24.8, -48.1], "HSE06": [-25.8, -26.2, -50.0]}}, {"nucleus": "¹⁷O of atom 138", "neighbours_(and_how_many_O_each_metal_has)": "Zn at 1.93 Å (3 O), Zn at 1.96 Å (4 O), In at 2.08 Å (6 O), Zn at 2.25 Å (5 O)", "from_the_defect_Å": 3.24, "in_the_perfect_film": "Zn at 1.94 Å (4 O), Zn at 1.97 Å (5 O), In at 2.06 Å (6 O), Zn at 2.13 Å (5 O)", "moved_from_there_Å": 0.14, "spin_in_s,_p_and_d": {"r²SCAN": "0.003 0.033 0.000", "LAK": "0.003 0.037 0.000", "HSE06": "0.004 0.029 0.000"}, "isotropic_coupling_MHz": {"r²SCAN": -29.8, "LAK": -31.0, "HSE06": -29.6}, "principal_values_MHz": {"r²SCAN": [-23.2, -23.4, -42.7], "LAK": [-24.0, -24.4, -44.6], "HSE06": [-23.4, -23.7, -41.8]}}, {"nucleus": "¹¹⁵In of atom 0", "neighbours": "O at 2.11, 2.12, 2.13, 2.25 and 2.25 Å; nearest metal Ga at 3.25 Å", "from_the_defect_Å": 4.98, "in_the_perfect_film": "O at 2.10, 2.14, 2.16, 2.16 and 2.26 Å; nearest metal Ga at 3.24 Å", "moved_from_there_Å": 0.07, "spin_in_s,_p_and_d": {"r²SCAN": "0.003 0.002 0.000", "LAK": "0.003 0.001 0.000", "HSE06": "0.003 0.002 0.000"}, "isotropic_coupling_MHz": {"r²SCAN": 98, "LAK": 71, "HSE06": 88}, "principal_values_MHz": {"r²SCAN": [97, 97, 102], "LAK": [70, 70, 75], "HSE06": [86, 86, 92]}}, {"nucleus": "¹¹⁵In of atom 11", "neighbours": "O at 2.08, 2.11, 2.12, 2.14 and 2.18 Å; nearest metal Zn at 3.01 Å", "from_the_defect_Å": 4.72, "in_the_perfect_film": "O at 2.09, 2.11, 2.11, 2.12 and 2.19 Å; nearest metal Zn at 3.00 Å", "moved_from_there_Å": 0.02, "spin_in_s,_p_and_d": {"r²SCAN": "0.002 0.000 0.001", "LAK": "0.002 -0.001 0.001", "HSE06": "0.002 0.000 0.001"}, "isotropic_coupling_MHz": {"r²SCAN": 65.9, "LAK": 51.5, "HSE06": 63.0}, "principal_values_MHz": {"r²SCAN": [64.8, 65.8, 67.1], "LAK": [50.3, 51.3, 52.8], "HSE06": [61.8, 63.0, 64.1]}}], "ESR_pattern's_standard_deviation_mT": {"whole": {"r²SCAN": 14.4, "LAK": 10.4, "HSE06": 13.0}, "without_the_nucleus_that_adds_most": {"r²SCAN": 10.3, "LAK": 7.4, "HSE06": 9.3}}, "run_times": ["r²SCAN single point with spin, and hyperfine couplings, in VASP (155 atoms): 1,581 s on 16 vCPUs (AMD EPYC).", "LAK single point with spin, and hyperfine couplings, in VASP (155 atoms): 1,834 s on 16 vCPUs (Intel Xeon).", "HSE06 single point with spin, and hyperfine couplings, in VASP (155 atoms): 2,939 s on 32 vCPUs (AMD EPYC)."]}